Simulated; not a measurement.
{"molecule": "Nb(NtBu)F3", "what": "The cross section and rate for the ionisation of (tert-butylimido)trifluoroniobium by electrons, with its polarisability, in the gas", "formula": "C4H9F3NNb", "ligands": {"NtBu": "tert-butylimido"}, "about": "Each species is calculated as one molecule in vacuum, in its lowest form found. Molecules are chosen to fill series, and some have never been made.", "series": ["The ions of M(NtBu)F3, in the gas", "The ions of Nb(NtBu)X3, in the gas", "The ions of Nb(NtBu)Fₙ, in the gas"], "method": {"structure": "The lowest form found of the neutral, a singlet, from starts that the learned potential OrbMol-v2 proposed. It was relaxed in ωB97X-D3(BJ), in PySCF.", "cross_section": "The binary-encounter-Bethe (BEB) model of Kim and Rudd (Phys. Rev. A 50, 3954), a formula with no fitted constant, on the binding and kinetic energies of Hartree–Fock orbitals from PySCF 2.15.1. Those are in def2-TZVP. The level with the largest share (99%) of the orbital that ωB97X-D3(BJ)'s ion lacks is moved to ωB97M-V's vertical ionisation energy, as is any that lies above that, and the others keep Hartree–Fock's energies, which are often too deep. The rates depend strongly on those levels, so they're rougher than the peak. It's the total over all the ions that a collision gives, but leaves out excitation followed by autoionisation. Orbitals of like energies are listed together. Atoms beyond Ne have that basis uncontracted, and SBKJC core potentials, after Huo and Kim (Chem. Phys. Lett. 319, 576). Ionisation from those cores is left out.", "on_G₀W₀'s_levels": "The same sum, on ωB97X-D3(BJ)'s orbitals in that basis, with their binding energies from PySCF's G₀W₀ (density-fitted, by analytic continuation), and with no level moved. Each estimates a band of the photoelectron spectrum, without spin–orbit coupling, though beyond about 20 eV a real band often breaks up into satellites. Levels that DFT puts deeper than 40 eV only keep DFT's energies, and are marked so. A level's make-up is Löwdin's, in the free atoms' orbitals.", "dipole_and_polarisability": "ωB97M-V without its VV10 term, in PySCF, with all electrons in x2c-TZVPPall and diffuse functions. The polarisability is the electronic part alone, from the dipole in small static fields."}, "checks_against_measurements": ["On 1 measured peak cross section of a transition metal's compound, BEB on Hartree–Fock's levels is off by 0.30 Å² (2.0%), but that is too few to judge. BEB on G₀W₀'s levels is off by 9.7%.", "The rates, and the cross sections away from the peak, aren't checked.", "On 23 measured first photoelectron bands of transition metals' compounds (mostly closed shells), G₀W₀ is off by a mean of 0.25 eV (2.6%) and at most 0.7 eV, which passes the limit of 5% that was set beforehand. Their deeper levels aren't checked.", "On 16 measured polarisabilities (of hydrides, halides, three metallocenes and OsO4), ωB97M-V is off by a mean of 0.31 Å³ (3.6%), which passes the limit of 6% that was set beforehand, as do its trends. It had no case like this one, so this counts as unchecked."], "vertical_ionisation_energy_eV": {"ωB97M-V": 10.02, "PBE0-D3(BJ)": 9.85, "r²SCAN-D4": 9.64, "B2GP-PLYP-D3(BJ)": 10.28}, "Hartree–Fock_orbitals_[binding_eV,kinetic_eV,electrons]": [[11.2, 45.5, 4, "moved to the ionisation energy"], [13.6, 33.8, 4], [14.1, 40.7, 2], [14.3, 28.5, 2], [15.2, 27.6, 4], [16.8, 29.0, 4], [17.1, 48.9, 2], [17.2, 83.3, 6], [18.1, 72.5, 6], [18.6, 78.1, 6], [20.4, 43.4, 2], [25.7, 34.8, 4], [27.1, 48.0, 2], [32.0, 43.3, 2], [41.7, 104.6, 6], [49.9, 47.8, 6], [78.8, 31.0, 2], [306.0, 435.9, 8], [423.8, 601.9, 2], [715.2, 1013.4, 6]], "BEB_cross_section_Å²": {"12 eV": 0.426, "15 eV": 1.29, "20 eV": 4.37, "30 eV": 10.2, "50 eV": 15.8, "70 eV": 17.6, "100 eV": 17.9, "200 eV": 15.2, "500 eV": 9.4, "1000 eV": 5.83}, "its_peak": {"eV": 90, "Å²": 18.0}, "BEB_rate_coefficient_for_Maxwellian_electrons_m³_per_s": {"kT = 2 eV": {"value": 2.4e-16, "with_the_methods'_highest_and_lowest_ionisation_energies": [2.1e-16, 2.9e-16]}, "kT = 3 eV": {"value": 2.2e-15, "with_the_methods'_highest_and_lowest_ionisation_energies": [2e-15, 2.4e-15]}, "kT = 5 eV": {"value": 1.6e-14, "with_the_methods'_highest_and_lowest_ionisation_energies": [1.6e-14, 1.7e-14]}, "kT = 10 eV": {"value": 1e-13, "with_the_methods'_highest_and_lowest_ionisation_energies": [9.8e-14, 1e-13]}}, "on_G₀W₀'s_levels": {"G₀W₀_levels_[binding_eV,kinetic_eV,electrons,make-up]": [[10.3, 49.7, 4, "49% N 2p"], [12.7, 34.8, 4, "61% C 2p, 27% H 1s"], [13.0, 44.2, 2, "40% C 2p, 25% N 2p"], [13.5, 29.2, 2, "57% C 2p, 41% H 1s"], [14.3, 30.4, 4, "56% C 2p, 33% H 1s"], [14.7, 84.4, 6, "97% F 2p"], [15.0, 75.9, 2, "84% F 2p"], [15.5, 57.3, 4, "51% F 2p, 28% C 2p"], [15.7, 47.2, 4, "34% C 2p, 33% F 2p"], [15.7, 73.8, 2, "76% F 2p"], [16.1, 74.9, 4, "74% F 2p"], [16.2, 44.9, 2, "38% C 2p, 20% F 2p"], [18.2, 44.1, 2, "26% C 2p, 21% C 2s"], [22.7, 35.6, 4, "47% C 2s, 32% H 1s"], [23.2, 48.6, 2, "32% N 2s, 25% C 2s"], [27.2, 43.4, 2, "46% C 2s, 23% N 2s"], [35.5, 107.4, 6, "89% F 2s"], [44.0, 46.1, 6, "92% Nb 4p", "DFT's"], [68.9, 31.1, 2, "96% Nb 4s", "DFT's"], [280.0, 435.5, 8, "99% C 1s", "DFT's"], [392.3, 601.3, 2, "100% N 1s", "DFT's"], [673.5, 1012.9, 6, "100% F 1s", "DFT's"]], "BEB_cross_section_Å²": {"12 eV": 0.313, "15 eV": 1.52, "20 eV": 5.75, "30 eV": 12.4, "50 eV": 18.4, "70 eV": 20.3, "100 eV": 20.5, "200 eV": 17.2, "500 eV": 10.6, "1000 eV": 6.55}, "its_peak": {"eV": 87, "Å²": 20.6}, "BEB_rate_coefficient_for_Maxwellian_electrons_m³_per_s": {"kT = 2 eV": 2.5e-16, "kT = 3 eV": 2.5e-15, "kT = 5 eV": 2e-14, "kT = 10 eV": 1.2e-13}, "agreement": "Its first level, at 10.33 eV, is 3% above ωB97M-V's vertical ionisation energy without its spin–orbit shift. Its peak is 15% above that on Hartree–Fock's levels, and its rate at kT = 3 eV is 18% above theirs."}, "in_ωB97M-V": {"dipole_moment_D": 2.3, "mean_polarisability_Å³": 14.4}, "atoms_in_ωB97X-D3(BJ)_Å": "Nb 0.000 0.000 0.000; C 0.779 3.841 -0.279; C -0.467 3.056 -0.705; C -1.706 3.548 0.054; C -0.682 3.160 -2.221; N -0.257 1.660 -0.374; H 0.655 4.911 -0.509; H 0.952 3.735 0.803; H 1.670 3.471 -0.810; H -2.591 2.959 -0.229; H -1.901 4.607 -0.179; H -1.557 3.452 1.140; H 0.194 2.772 -2.763; H -1.565 2.579 -2.527; H -0.837 4.211 -2.514; F 0.379 -0.880 -1.616; F -1.578 -0.653 0.784; F 1.453 -0.091 1.188", "run_times": ["ωB97X-D3(BJ) relaxations of a neutral species, with its vibrations, and its single points in four functionals and with spin–orbit coupling, and its ions at that structure, its Hartree–Fock orbitals and its dipole in small fields, in PySCF (18 atoms): 1,340 s on 8 vCPUs (AMD EPYC).", "ωB97X-D3(BJ) single points of a neutral and its cation, with the neutral's Hartree–Fock orbitals and G0W0 levels, in PySCF (18 atoms): 217 s on 8 vCPUs (AMD EPYC)."]}